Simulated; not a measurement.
{"formula": "LiCeO2", "space_group": "P2_1/c", "property": "a calculation that gave no result", "of": {"calculation": "a slab", "settings": {"faces": 3, "most_electrons": 3000, "hybrid_electrons": 1650, "states": true, "thickness": 12, "hybrid": true}, "face": "(1 0 -1)"}, "method": {"name": "a slab, for the crystal as relaxed in r²SCAN+U (U = 1 eV on Ce)", "program": "dft"}, "notes": ["The remaining notes are on the crystal's structure and ground state.", "In our tests on UO₂, CeO₂ and CeF₃, the gap in r²SCAN+U was about 1 to 3 eV too narrow (against the measured gaps in Chen and Kaltsoyannis, J. Phys. Chem. C 126, 11426, 2022; Lukens et al., Chemical Science, 2023; and Itoh et al., Journal of Luminescence, 2009).", "r²SCAN+U can choose the wrong magnetic order, or give one to a crystal that really has none."], "caution": "The crystal's structure or ground state is in some doubt; see the notes after the results.", "structure": {"cell": {"a": 5.815, "b": 6.126, "c": 5.837, "beta": 102.11}, "sites": [["Li", "4e", 0.1671, 0.1404, 0.1897], ["Ce", "4e", 0.2969, 0.5714, 0.1942], ["O", "4e", 0.0725, 0.6316, 0.7996], ["O", "4e", 0.4095, 0.2409, 0.9853]], "relaxed_in": "r²SCAN+U (U = 1 eV on Ce)", "starting_structure": "a calculated one from the Materials Project"}, "ground_state": {"method": "r²SCAN+U", "program": "dft", "energy_above_hull_meV_per_atom": 12, "magnetic_order": "ferromagnetic", "kind_of_order_is_decided_in_this_method": false}, "notes_on_the_results": {"notes": ["The slab of (1 0 -1) gave no values. The electrons did not reach self-consistency.", "The remaining notes are on the crystal's structure and ground state.", "The magnetic order is undecided, since the lowest states are too close to rank with confidence.", "The gap depends on the order: in r²SCAN+U and on the same k-points, another state, with opposed spins and no net moment, has a gap that is 0.12 eV wider."]}, "run_times": {"this_calculation": ["The learned potential PET-OMat, first guess at the structure, which DFT may not use (16 atoms): 10 s on 4 vCPUs (Intel Xeon).", "The learned potential PET-OMat, screening and relaxations of candidate slabs, 3 runs (at most 96 atoms): from 65 s (1 face) to 5.8 min (14 faces) on 16 vCPUs, summing to 8.5 min.", "r²SCAN+U relaxation in a fixed cell, with its SCF unconverged, 4 runs (spin-polarised, cell with vacuum): from 5.2 min (32 atoms, 9 k-points) to 50 min (80 atoms, 6 k-points) on 16 vCPUs, summing to 90 min.", "r²SCAN+U relaxation in a fixed cell, with its SCF unconverged (48 atoms, 9 k-points, spin-polarised, cell with vacuum): 3.0 h on 32 vCPUs (Intel Xeon).", "r²SCAN+U relaxation in a fixed cell, 4 runs (spin-polarised): from 5.8 min (16 atoms, 88 k-points, 5 steps) to 47 min (32 atoms, 49 k-points, cell with vacuum, 4 steps) on 16 vCPUs, summing to 90 min.", "r²SCAN+U relaxation in a fixed cell (80 atoms, 6 k-points, spin-polarised, cell with vacuum, 8 steps): 3.3 h on 32 vCPUs (Intel Xeon).", "r²SCAN+U single point (16 atoms, 4×4×4 k-mesh, spin-polarised): 2.5 min on 4 vCPUs (Intel Xeon).", "r²SCAN+U single point, 5 runs (spin-polarised): from 35 s (16 atoms, 88 k-points) to 38 min (32 atoms, 100 k-points, cell with vacuum) on 16 vCPUs (Intel Xeon), summing to 70 min.", "r²SCAN+U relaxation in a fixed cell, unfinished (128 atoms, 8 k-points, spin-polarised, cell with vacuum): 5.0 h on 32 vCPUs (Intel Xeon).", "r²SCAN+U single point with band energies (16 atoms, 40 k-points, bands at 1 k-point, spin-polarised): 90 s on 4 vCPUs (Intel Xeon).", "HSE06 single point with band energies (16 atoms, 40 k-points, bands at 3 k-points, spin-polarised): 6.5 min on 16 vCPUs (Intel Xeon).", "Together these used 430 vCPU-hours."]}}